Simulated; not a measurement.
{"formula": "Be3Mn4Si3O12S", "space_group": "P-43n", "property": "the elastic constants, and the bulk, shear and Young's moduli, in a hybrid", "method": {"name": "small strains in a hybrid, starting from the crystal as relaxed in r²SCAN0", "program": "dft", "run_in": "r²SCAN0", "as_run": ["The DFT code strained the relaxed crystal in r²SCAN0. Its stresses aren't corrected for its coarse k-mesh, since we make no such correction for a magnetic insulator."], "in_general": "The crystal is strained slightly along each independent direction, in the hybrid that relaxed it and its own magnetic order. Each cell's atoms are relaxed on a coarse k-mesh, and r²SCAN's change of stress on a fine one corrects for that, except in a magnetic or correlated insulator, or where a strain nearly closes r²SCAN's gap. The moduli are Hill's means at 0 K. The DFT code relaxes the crystal and each strained cell's atoms, and gives the stresses. Our own scripts combine them and fit the constants."}, "notes": ["The DFT code strained the relaxed crystal in r²SCAN0. Its stresses aren't corrected for its coarse k-mesh, since we make no such correction for a magnetic insulator."], "structure": {"cell": {"a": 8.252}, "sites": [["Be", "6c", 0.25, 0.5, 0], ["Mn", "8e", 0.1711, 0.1711, 0.1711], ["Si", "6d", 0.25, 0, 0.5], ["O", "24i", 0.0827, 0.359, 0.6415], ["S", "2a", 0, 0, 0]], "relaxed_in": "r²SCAN0", "starting_structure": "a calculated one from the Materials Project"}, "values": {"bulk_modulus_in_GPa": 128, "shear_modulus_in_GPa": 50, "Young's_modulus_in_GPa": 132}, "notes_on_the_results": {"notes": ["Elastic constants in GPa (atoms relaxed under strains of about 1%, averaged over magnetic domains): C₁₁ = 181, C₁₂ = 102, C₄₄ = 57.7.", "A polycrystal, by Hill's mean: bulk modulus 128 GPa, shear modulus 49.8 GPa, Young's modulus 132 GPa, Poisson's ratio 0.33."]}, "run_times": {"this_calculation": ["r²SCAN0 relaxation in a fixed cell for the elastic constants, 5 runs (46 atoms, 8 k-points, spin-polarised): from 2.1 min (2 steps) to 4.2 min (5 steps) on 16 vCPUs (Intel Xeon), summing to 17 min."]}}